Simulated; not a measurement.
{"series": "a molecule that passivates one dangling bond and frees an H atom (at H108, a dangling bond on Si, backed by three Si) in a stack of Al₂O₃ on Si(001), by the molecule", "what_changes": "the molecule", "about": "These values are gathered from the members' own records, and the series may have further members that aren't given here. A pair of members is compared in the methods that have both. The methods disagree on it if two put it in opposite orders, each by more than any stated margin, and it's otherwise too close to tell if one is within that margin. Signs are counted likewise. A percentage is null where the mean size is within the margin. Agreement between methods doesn't show that they're right.", "quantities": [{"quantity": "the barrier from the start, in eV", "methods_and_checks": ["Plane-wave PAW DFT, with waves that fade out about a cutoff of 510 eV and end at 561, the one k-point (¼, ¼, ¼) and 0.01 eV of Gaussian smearing. A learned potential proposed each route, and r²SCAN and HSE06 each relaxed its ends and its elastic band, unless a member's note says otherwise. The other hybrids are single points on HSE06's path, and the other functionals on r²SCAN's. Each member has its own lowest route, so the partner atoms can differ, as well as what the series changes. A route has a start and an end. Each is this route's own local minimum, with the reactants or the products side by side, and their lowest form can lie well under it. A site alone was relaxed once from the clean stack's structure, with no search for lower forms. Against 10 measured activation energies of H₂'s reaction with dangling bonds and of the H's loss, with zero-point terms, HSE06 was 0.35 eV off on average (16% of their size). That missed our marks, but beat predicting no change between like cases. The others' mean misses were: HISS 0.36 eV (17%), r²SCAN 0.39 eV (18%). At the Si and Ge of a channel, its barriers counted from H₂ in the gas were on average 0.33 eV too low (21%), and its energies to free an H atom 0.48 eV too high (18%). Some of the measured barriers count from H₂ dissolved in the oxide, which could move that first error by 0.1 eV (6%) either way. Those are all in Si, SiGe, SiC or SiO₂, and no other material's, passivant's or step's energy was checked. On Al₂O₃ on Si(001): The disorder of so small a cell leaves a built-in field of about 0.7 V/nm in the film, in HSE06, which shifts its levels with depth."], "members": [{"member": "HF", "note": "In HSE06 and r²SCAN the start reacted as it relaxed, so it was relaxed again with Si97–F256 held apart, at about a learned potential's distance. It is no minimum, and energies that count from it depend on that distance. In HSE06 and r²SCAN the H that is given off ends bonded to Si91, and not as a free atom. In HSE06 the path from the end has to climb at least 1.01 eV out of a well past the top, which is more than its barrier. So no rate is given that way. In HSE06 the path passes a well of at least 1.01 eV, so it is more than one step, and only one of its tops was climbed. In HSE06 the path dips at least 1.01 eV under its start on that side of the top, so the barrier from that dip is higher. In r²SCAN the path from the end has to climb at least 0.89 eV out of a well past the top, which is more than its barrier. So no rate is given that way. In r²SCAN the path passes a well of at least 0.89 eV, so it is more than one step, and only one of its tops was climbed. In r²SCAN the path dips at least 0.89 eV under its start on that side of the top, so the barrier from that dip is higher.", "HSE06": 0.61, "HISS": 0.73, "LC-ωPBE": 0.86, "r²SCAN": 0.5, "r²SCAN+rVV10": 0.51, "RPBE": 0.5}, {"member": "H₂", "note": "In HSE06 and r²SCAN the step between the relaxed ends differs from its name, as Si97–Si98 also breaks. In HSE06 and r²SCAN the H that is given off ends bonded to Si97, and not as a free atom.", "HSE06": 0.94, "HISS": 1.04, "LC-ωPBE": 1.05, "r²SCAN": 0.94, "r²SCAN+rVV10": 0.95, "RPBE": 0.92}, {"member": "NH₃", "note": "In HSE06 and r²SCAN the step between the relaxed ends differs from its name, as Si97–Si98 also breaks and Si97–N256 is bonded at both ends. In HSE06 and r²SCAN the H that is given off ends bonded to Si97, and not as a free atom.", "HSE06": 1.91, "HISS": 2.02, "LC-ωPBE": 1.85, "r²SCAN": 1.73, "r²SCAN+rVV10": 1.72, "RPBE": 1.72}], "agreement": {"margin": 0.05, "all methods": {"on_each_member's_sign": {"agree": 3, "disagree": 0}, "on_each_pair's_order": {"agree": 3, "disagree": 0}}, "HISS against HSE06": {"on_each_member's_sign": {"agree": 3, "disagree": 0}, "on_each_pair's_order": {"agree": 3, "disagree": 0}, "mean_difference": 0.11, "mean_absolute_difference_as_percent_of_the_mean_size": 9.5, "mean_absolute_difference_in_changes_between_members_as_percent_of_their_mean_size": 1.5}, "LC-ωPBE against HSE06": {"on_each_member's_sign": {"agree": 3, "disagree": 0}, "on_each_pair's_order": {"agree": 3, "disagree": 0}, "mean_difference": 0.1, "mean_absolute_difference_as_percent_of_the_mean_size": 12.1, "mean_absolute_difference_in_changes_between_members_as_percent_of_their_mean_size": 23.8}, "r²SCAN against HSE06": {"on_each_member's_sign": {"agree": 3, "disagree": 0}, "on_each_pair's_order": {"agree": 3, "disagree": 0}, "mean_difference": -0.0967, "mean_absolute_difference_as_percent_of_the_mean_size": 8.4, "mean_absolute_difference_in_changes_between_members_as_percent_of_their_mean_size": 13.8}, "r²SCAN+rVV10 against HSE06": {"on_each_member's_sign": {"agree": 3, "disagree": 0}, "on_each_pair's_order": {"agree": 3, "disagree": 0}, "mean_difference": -0.0933, "mean_absolute_difference_as_percent_of_the_mean_size": 8.7, "mean_absolute_difference_in_changes_between_members_as_percent_of_their_mean_size": 15.4}, "RPBE against HSE06": {"on_each_member's_sign": {"agree": 3, "disagree": 0}, "on_each_pair's_order": {"agree": 3, "disagree": 0}, "mean_difference": -0.107, "mean_absolute_difference_as_percent_of_the_mean_size": 9.2, "mean_absolute_difference_in_changes_between_members_as_percent_of_their_mean_size": 13.1}}}, {"quantity": "the reverse barrier, in eV", "methods_and_checks": ["Plane-wave PAW DFT, with waves that fade out about a cutoff of 510 eV and end at 561, the one k-point (¼, ¼, ¼) and 0.01 eV of Gaussian smearing. A learned potential proposed each route, and r²SCAN and HSE06 each relaxed its ends and its elastic band, unless a member's note says otherwise. The other hybrids are single points on HSE06's path, and the other functionals on r²SCAN's. Each member has its own lowest route, so the partner atoms can differ, as well as what the series changes. A route has a start and an end. Each is this route's own local minimum, with the reactants or the products side by side, and their lowest form can lie well under it. A site alone was relaxed once from the clean stack's structure, with no search for lower forms. Against 10 measured activation energies of H₂'s reaction with dangling bonds and of the H's loss, with zero-point terms, HSE06 was 0.35 eV off on average (16% of their size). That missed our marks, but beat predicting no change between like cases. The others' mean misses were: HISS 0.36 eV (17%), r²SCAN 0.39 eV (18%). At the Si and Ge of a channel, its barriers counted from H₂ in the gas were on average 0.33 eV too low (21%), and its energies to free an H atom 0.48 eV too high (18%). Some of the measured barriers count from H₂ dissolved in the oxide, which could move that first error by 0.1 eV (6%) either way. Those are all in Si, SiGe, SiC or SiO₂, and no other material's, passivant's or step's energy was checked. On Al₂O₃ on Si(001): The disorder of so small a cell leaves a built-in field of about 0.7 V/nm in the film, in HSE06, which shifts its levels with depth."], "members": [{"member": "HF", "note": "In HSE06 and r²SCAN the start reacted as it relaxed, so it was relaxed again with Si97–F256 held apart, at about a learned potential's distance. It is no minimum, and energies that count from it depend on that distance. In HSE06 and r²SCAN the H that is given off ends bonded to Si91, and not as a free atom. In HSE06 the path from the end has to climb at least 1.01 eV out of a well past the top, which is more than its barrier. So no rate is given that way. In HSE06 the path passes a well of at least 1.01 eV, so it is more than one step, and only one of its tops was climbed. In HSE06 the path dips at least 1.01 eV under its start on that side of the top, so the barrier from that dip is higher. In r²SCAN the path from the end has to climb at least 0.89 eV out of a well past the top, which is more than its barrier. So no rate is given that way. In r²SCAN the path passes a well of at least 0.89 eV, so it is more than one step, and only one of its tops was climbed. In r²SCAN the path dips at least 0.89 eV under its start on that side of the top, so the barrier from that dip is higher.", "HSE06": 0.47, "HISS": 0.59, "LC-ωPBE": 0.63, "r²SCAN": 0.43, "r²SCAN+rVV10": 0.4, "RPBE": 0.35}, {"member": "H₂", "note": "In HSE06 and r²SCAN the step between the relaxed ends differs from its name, as Si97–Si98 also breaks. In HSE06 and r²SCAN the H that is given off ends bonded to Si97, and not as a free atom.", "HSE06": 1.46, "HISS": 1.7, "LC-ωPBE": 1.76, "r²SCAN": 1.52, "r²SCAN+rVV10": 1.53, "RPBE": 1.32}], "agreement": {"margin": 0.05, "all methods": {"on_each_member's_sign": {"agree": 2, "disagree": 0}, "on_each_pair's_order": {"agree": 1, "disagree": 0}}, "HISS against HSE06": {"on_each_member's_sign": {"agree": 2, "disagree": 0}, "on_each_pair's_order": {"agree": 1, "disagree": 0}, "mean_difference": 0.18, "mean_absolute_difference_as_percent_of_the_mean_size": 18.7, "mean_absolute_difference_in_changes_between_members_as_percent_of_their_mean_size": 12.1}, "LC-ωPBE against HSE06": {"on_each_member's_sign": {"agree": 2, "disagree": 0}, "on_each_pair's_order": {"agree": 1, "disagree": 0}, "mean_difference": 0.23, "mean_absolute_difference_as_percent_of_the_mean_size": 23.8, "mean_absolute_difference_in_changes_between_members_as_percent_of_their_mean_size": 14.1}, "r²SCAN against HSE06": {"on_each_member's_sign": {"agree": 2, "disagree": 0}, "on_each_pair's_order": {"agree": 1, "disagree": 0}, "mean_difference": 0.01, "mean_absolute_difference_as_percent_of_the_mean_size": 5.2, "mean_absolute_difference_in_changes_between_members_as_percent_of_their_mean_size": 10.1}, "r²SCAN+rVV10 against HSE06": {"on_each_member's_sign": {"agree": 2, "disagree": 0}, "on_each_pair's_order": {"agree": 1, "disagree": 0}, "mean_difference": 0.0, "mean_absolute_difference_as_percent_of_the_mean_size": 7.3, "mean_absolute_difference_in_changes_between_members_as_percent_of_their_mean_size": 14.1}, "RPBE against HSE06": {"on_each_member's_sign": {"agree": 2, "disagree": 0}, "on_each_pair's_order": {"agree": 1, "disagree": 0}, "mean_difference": -0.13, "mean_absolute_difference_as_percent_of_the_mean_size": 13.5, "mean_absolute_difference_in_changes_between_members_as_percent_of_their_mean_size": 2.0}}}, {"quantity": "the reaction energy, in eV", "methods_and_checks": ["Plane-wave PAW DFT, with waves that fade out about a cutoff of 510 eV and end at 561, the one k-point (¼, ¼, ¼) and 0.01 eV of Gaussian smearing. A learned potential proposed each route, and r²SCAN and HSE06 each relaxed its ends and its elastic band, unless a member's note says otherwise. The other hybrids are single points on HSE06's path, and the other functionals on r²SCAN's. Each member has its own lowest route, so the partner atoms can differ, as well as what the series changes. A route has a start and an end. Each is this route's own local minimum, with the reactants or the products side by side, and their lowest form can lie well under it. A site alone was relaxed once from the clean stack's structure, with no search for lower forms. Against 10 measured activation energies of H₂'s reaction with dangling bonds and of the H's loss, with zero-point terms, HSE06 was 0.35 eV off on average (16% of their size). That missed our marks, but beat predicting no change between like cases. The others' mean misses were: HISS 0.36 eV (17%), r²SCAN 0.39 eV (18%). At the Si and Ge of a channel, its barriers counted from H₂ in the gas were on average 0.33 eV too low (21%), and its energies to free an H atom 0.48 eV too high (18%). Some of the measured barriers count from H₂ dissolved in the oxide, which could move that first error by 0.1 eV (6%) either way. Those are all in Si, SiGe, SiC or SiO₂, and no other material's, passivant's or step's energy was checked. On Al₂O₃ on Si(001): The disorder of so small a cell leaves a built-in field of about 0.7 V/nm in the film, in HSE06, which shifts its levels with depth."], "members": [{"member": "HF", "note": "In HSE06 and r²SCAN the start reacted as it relaxed, so it was relaxed again with Si97–F256 held apart, at about a learned potential's distance. It is no minimum, and energies that count from it depend on that distance. In HSE06 and r²SCAN the H that is given off ends bonded to Si91, and not as a free atom. In HSE06 the path from the end has to climb at least 1.01 eV out of a well past the top, which is more than its barrier. So no rate is given that way. In HSE06 the path passes a well of at least 1.01 eV, so it is more than one step, and only one of its tops was climbed. In HSE06 the path dips at least 1.01 eV under its start on that side of the top, so the barrier from that dip is higher. In r²SCAN the path from the end has to climb at least 0.89 eV out of a well past the top, which is more than its barrier. So no rate is given that way. In r²SCAN the path passes a well of at least 0.89 eV, so it is more than one step, and only one of its tops was climbed. In r²SCAN the path dips at least 0.89 eV under its start on that side of the top, so the barrier from that dip is higher.", "HSE06": 0.14, "HISS": 0.14, "LC-ωPBE": 0.23, "r²SCAN": 0.08, "r²SCAN+rVV10": 0.12, "RPBE": 0.14}, {"member": "H₂", "note": "In HSE06 and r²SCAN the step between the relaxed ends differs from its name, as Si97–Si98 also breaks. In HSE06 and r²SCAN the H that is given off ends bonded to Si97, and not as a free atom.", "HSE06": -0.51, "HISS": -0.66, "LC-ωPBE": -0.7, "r²SCAN": -0.58, "r²SCAN+rVV10": -0.59, "RPBE": -0.4}], "agreement": {"margin": 0.05, "all methods": {"on_each_member's_sign": {"agree": 2, "disagree": 0}, "on_each_pair's_order": {"agree": 1, "disagree": 0}}, "HISS against HSE06": {"on_each_member's_sign": {"agree": 2, "disagree": 0}, "on_each_pair's_order": {"agree": 1, "disagree": 0}, "mean_difference": -0.075, "mean_absolute_difference_as_percent_of_the_mean_size": 23.1, "mean_absolute_difference_in_changes_between_members_as_percent_of_their_mean_size": 23.1}, "LC-ωPBE against HSE06": {"on_each_member's_sign": {"agree": 2, "disagree": 0}, "on_each_pair's_order": {"agree": 1, "disagree": 0}, "mean_difference": -0.05, "mean_absolute_difference_as_percent_of_the_mean_size": 43.1, "mean_absolute_difference_in_changes_between_members_as_percent_of_their_mean_size": 43.1}, "r²SCAN against HSE06": {"on_each_member's_sign": {"agree": 2, "disagree": 0}, "on_each_pair's_order": {"agree": 1, "disagree": 0}, "mean_difference": -0.065, "mean_absolute_difference_as_percent_of_the_mean_size": 20.0, "mean_absolute_difference_in_changes_between_members_as_percent_of_their_mean_size": 1.5}, "r²SCAN+rVV10 against HSE06": {"on_each_member's_sign": {"agree": 2, "disagree": 0}, "on_each_pair's_order": {"agree": 1, "disagree": 0}, "mean_difference": -0.05, "mean_absolute_difference_as_percent_of_the_mean_size": 15.4, "mean_absolute_difference_in_changes_between_members_as_percent_of_their_mean_size": 9.2}, "RPBE against HSE06": {"on_each_member's_sign": {"agree": 2, "disagree": 0}, "on_each_pair's_order": {"agree": 1, "disagree": 0}, "mean_difference": 0.055, "mean_absolute_difference_as_percent_of_the_mean_size": 16.9, "mean_absolute_difference_in_changes_between_members_as_percent_of_their_mean_size": 16.9}}}, {"quantity": "the top's height over the separated reactants, with the site neutral, any molecule in the gas and any carrier at the band edge of Si, in eV", "methods_and_checks": ["Plane-wave PAW DFT, with waves that fade out about a cutoff of 510 eV and end at 561, the one k-point (¼, ¼, ¼) and 0.01 eV of Gaussian smearing. A learned potential proposed each route, and r²SCAN and HSE06 each relaxed its ends and its elastic band, unless a member's note says otherwise. The other hybrids are single points on HSE06's path, and the other functionals on r²SCAN's. Each member has its own lowest route, so the partner atoms can differ, as well as what the series changes. A route has a start and an end. Each is this route's own local minimum, with the reactants or the products side by side, and their lowest form can lie well under it. A site alone was relaxed once from the clean stack's structure, with no search for lower forms. Against 10 measured activation energies of H₂'s reaction with dangling bonds and of the H's loss, with zero-point terms, HSE06 was 0.35 eV off on average (16% of their size). That missed our marks, but beat predicting no change between like cases. The others' mean misses were: HISS 0.36 eV (17%), r²SCAN 0.39 eV (18%). At the Si and Ge of a channel, its barriers counted from H₂ in the gas were on average 0.33 eV too low (21%), and its energies to free an H atom 0.48 eV too high (18%). Some of the measured barriers count from H₂ dissolved in the oxide, which could move that first error by 0.1 eV (6%) either way. Those are all in Si, SiGe, SiC or SiO₂, and no other material's, passivant's or step's energy was checked. On Al₂O₃ on Si(001): The disorder of so small a cell leaves a built-in field of about 0.7 V/nm in the film, in HSE06, which shifts its levels with depth."], "members": [{"member": "HF", "note": "In HSE06 and r²SCAN the start reacted as it relaxed, so it was relaxed again with Si97–F256 held apart, at about a learned potential's distance. It is no minimum, and energies that count from it depend on that distance. In HSE06 and r²SCAN the H that is given off ends bonded to Si91, and not as a free atom. In HSE06 the path from the end has to climb at least 1.01 eV out of a well past the top, which is more than its barrier. So no rate is given that way. In HSE06 the path passes a well of at least 1.01 eV, so it is more than one step, and only one of its tops was climbed. In HSE06 the path dips at least 1.01 eV under its start on that side of the top, so the barrier from that dip is higher. In r²SCAN the path from the end has to climb at least 0.89 eV out of a well past the top, which is more than its barrier. So no rate is given that way. In r²SCAN the path passes a well of at least 0.89 eV, so it is more than one step, and only one of its tops was climbed. In r²SCAN the path dips at least 0.89 eV under its start on that side of the top, so the barrier from that dip is higher.", "HSE06": 0.43, "HISS": 0.52, "LC-ωPBE": 0.65, "r²SCAN": 0.12, "r²SCAN+rVV10": -0.04, "RPBE": 0.71}, {"member": "H₂", "note": "In HSE06 and r²SCAN the step between the relaxed ends differs from its name, as Si97–Si98 also breaks. In HSE06 and r²SCAN the H that is given off ends bonded to Si97, and not as a free atom.", "HSE06": 1.33, "HISS": 1.39, "LC-ωPBE": 1.41, "r²SCAN": 1.27, "r²SCAN+rVV10": 1.17, "RPBE": 1.6}, {"member": "NH₃", "note": "In HSE06 and r²SCAN the step between the relaxed ends differs from its name, as Si97–Si98 also breaks and Si97–N256 is bonded at both ends. In HSE06 and r²SCAN the H that is given off ends bonded to Si97, and not as a free atom.", "HSE06": 1.75, "HISS": 1.87, "LC-ωPBE": 1.96, "r²SCAN": 1.43, "r²SCAN+rVV10": 1.14, "RPBE": 2.14}], "agreement": {"margin": 0.05, "all methods": {"on_each_member's_sign": {"agree": 2, "disagree": 0, "too_close_to_tell": 1}, "on_each_pair's_order": {"agree": 2, "disagree": 0, "too_close_to_tell": 1}}, "HISS against HSE06": {"on_each_member's_sign": {"agree": 3, "disagree": 0}, "on_each_pair's_order": {"agree": 3, "disagree": 0}, "mean_difference": 0.09, "mean_absolute_difference_as_percent_of_the_mean_size": 7.7, "mean_absolute_difference_in_changes_between_members_as_percent_of_their_mean_size": 4.5}, "LC-ωPBE against HSE06": {"on_each_member's_sign": {"agree": 3, "disagree": 0}, "on_each_pair's_order": {"agree": 3, "disagree": 0}, "mean_difference": 0.17, "mean_absolute_difference_as_percent_of_the_mean_size": 14.5, "mean_absolute_difference_in_changes_between_members_as_percent_of_their_mean_size": 10.6}, "r²SCAN against HSE06": {"on_each_member's_sign": {"agree": 3, "disagree": 0}, "on_each_pair's_order": {"agree": 3, "disagree": 0}, "mean_difference": -0.23, "mean_absolute_difference_as_percent_of_the_mean_size": 19.7, "mean_absolute_difference_in_changes_between_members_as_percent_of_their_mean_size": 19.7}, "r²SCAN+rVV10 against HSE06": {"on_each_member's_sign": {"agree": 2, "disagree": 0, "too_close_to_tell": 1}, "on_each_pair's_order": {"agree": 2, "disagree": 0, "too_close_to_tell": 1}, "mean_difference": -0.413, "mean_absolute_difference_as_percent_of_the_mean_size": 35.3, "mean_absolute_difference_in_changes_between_members_as_percent_of_their_mean_size": 34.1}, "RPBE against HSE06": {"on_each_member's_sign": {"agree": 3, "disagree": 0}, "on_each_pair's_order": {"agree": 3, "disagree": 0}, "mean_difference": 0.313, "mean_absolute_difference_as_percent_of_the_mean_size": 26.8, "mean_absolute_difference_in_changes_between_members_as_percent_of_their_mean_size": 9.1}}}, {"quantity": "the reaction energy between the separated reactants and products, in eV", "methods_and_checks": ["Plane-wave PAW DFT, with waves that fade out about a cutoff of 510 eV and end at 561, the one k-point (¼, ¼, ¼) and 0.01 eV of Gaussian smearing. A learned potential proposed each route, and r²SCAN and HSE06 each relaxed its ends and its elastic band, unless a member's note says otherwise. The other hybrids are single points on HSE06's path, and the other functionals on r²SCAN's. Each member has its own lowest route, so the partner atoms can differ, as well as what the series changes. A route has a start and an end. Each is this route's own local minimum, with the reactants or the products side by side, and their lowest form can lie well under it. A site alone was relaxed once from the clean stack's structure, with no search for lower forms. Against 10 measured activation energies of H₂'s reaction with dangling bonds and of the H's loss, with zero-point terms, HSE06 was 0.35 eV off on average (16% of their size). That missed our marks, but beat predicting no change between like cases. The others' mean misses were: HISS 0.36 eV (17%), r²SCAN 0.39 eV (18%). At the Si and Ge of a channel, its barriers counted from H₂ in the gas were on average 0.33 eV too low (21%), and its energies to free an H atom 0.48 eV too high (18%). Some of the measured barriers count from H₂ dissolved in the oxide, which could move that first error by 0.1 eV (6%) either way. Those are all in Si, SiGe, SiC or SiO₂, and no other material's, passivant's or step's energy was checked. On Al₂O₃ on Si(001): The disorder of so small a cell leaves a built-in field of about 0.7 V/nm in the film, in HSE06, which shifts its levels with depth."], "members": [{"member": "HF", "note": "In HSE06 and r²SCAN the start reacted as it relaxed, so it was relaxed again with Si97–F256 held apart, at about a learned potential's distance. It is no minimum, and energies that count from it depend on that distance. In HSE06 and r²SCAN the H that is given off ends bonded to Si91, and not as a free atom. In HSE06 the path from the end has to climb at least 1.01 eV out of a well past the top, which is more than its barrier. So no rate is given that way. In HSE06 the path passes a well of at least 1.01 eV, so it is more than one step, and only one of its tops was climbed. In HSE06 the path dips at least 1.01 eV under its start on that side of the top, so the barrier from that dip is higher. In r²SCAN the path from the end has to climb at least 0.89 eV out of a well past the top, which is more than its barrier. So no rate is given that way. In r²SCAN the path passes a well of at least 0.89 eV, so it is more than one step, and only one of its tops was climbed. In r²SCAN the path dips at least 0.89 eV under its start on that side of the top, so the barrier from that dip is higher.", "HSE06": 0.69, "HISS": 0.54, "LC-ωPBE": 0.48, "r²SCAN": 0.6, "r²SCAN+rVV10": 0.52, "RPBE": 1.13}, {"member": "H₂", "note": "In HSE06 and r²SCAN the step between the relaxed ends differs from its name, as Si97–Si98 also breaks. In HSE06 and r²SCAN the H that is given off ends bonded to Si97, and not as a free atom.", "HSE06": 1.38, "HISS": 1.28, "LC-ωPBE": 1.22, "r²SCAN": 1.51, "r²SCAN+rVV10": 1.48, "RPBE": 1.69}], "agreement": {"margin": 0.05, "all methods": {"on_each_member's_sign": {"agree": 2, "disagree": 0}, "on_each_pair's_order": {"agree": 1, "disagree": 0}}, "HISS against HSE06": {"on_each_member's_sign": {"agree": 2, "disagree": 0}, "on_each_pair's_order": {"agree": 1, "disagree": 0}, "mean_difference": -0.125, "mean_absolute_difference_as_percent_of_the_mean_size": 12.1, "mean_absolute_difference_in_changes_between_members_as_percent_of_their_mean_size": 7.2}, "LC-ωPBE against HSE06": {"on_each_member's_sign": {"agree": 2, "disagree": 0}, "on_each_pair's_order": {"agree": 1, "disagree": 0}, "mean_difference": -0.185, "mean_absolute_difference_as_percent_of_the_mean_size": 17.9, "mean_absolute_difference_in_changes_between_members_as_percent_of_their_mean_size": 7.2}, "r²SCAN against HSE06": {"on_each_member's_sign": {"agree": 2, "disagree": 0}, "on_each_pair's_order": {"agree": 1, "disagree": 0}, "mean_difference": 0.02, "mean_absolute_difference_as_percent_of_the_mean_size": 10.6, "mean_absolute_difference_in_changes_between_members_as_percent_of_their_mean_size": 31.9}, "r²SCAN+rVV10 against HSE06": {"on_each_member's_sign": {"agree": 2, "disagree": 0}, "on_each_pair's_order": {"agree": 1, "disagree": 0}, "mean_difference": -0.035, "mean_absolute_difference_as_percent_of_the_mean_size": 13.0, "mean_absolute_difference_in_changes_between_members_as_percent_of_their_mean_size": 39.1}, "RPBE against HSE06": {"on_each_member's_sign": {"agree": 2, "disagree": 0}, "on_each_pair's_order": {"agree": 1, "disagree": 0}, "mean_difference": 0.375, "mean_absolute_difference_as_percent_of_the_mean_size": 36.2, "mean_absolute_difference_in_changes_between_members_as_percent_of_their_mean_size": 18.8}}}]}